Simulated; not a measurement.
{"material": "I4₁/amd Mo₂N(101) on C2/m TaSb₂(001)", "family": "joints between two conductors", "design": {"substrate": "TaSb2", "film": "Mo2N", "fit": 1}, "method": "One abrupt interface between two stoichiometric slabs in vacuum, at 0 K, with the film strained to the substrate. Indices are on the axes of each space group's standard setting. Each crystal was relaxed beforehand in r²SCAN+rVV10 in VASP. The learned potential PET-MAD ranked its faces and endings, and with D3 chose the arrangement, and but for magnetic metals and some other magnets set the film's thinning and inner displacements and each slab's far face, which DFT holds as they are. r²SCAN+rVV10 in our DFT code (PAW, 480 eV, dipole correction) relaxed up to 6 Å on each side of the interface, and the same atoms of each slab alone, for up to three pairs of endings. The values are those of the pair with the highest work of separation less the cost of its two cuts, which is the potential's less what the bare slabs gain in DFT.", "check_against_measurements": {"summary": "The works were compared with published values for 30 pairs. The 6 pairs of solid elements, whose values rest on estimated surface energies, were 0.27 J/m² off (root mean square), but the 24 of a metal on a carbide, nitride or boride, mostly measured as liquid drops and then raised by 28% (the median by which the solid metals' calculated surface energies exceed their liquids' measured surface tensions), were 1.3 J/m² too high on average, and their differences hardly beat predicting none (1.15 against 1.26 J/m²). The work functions of 41 faces, nearly all of elements, were 0.31 eV off, and 0.11 eV too low on average. Works between other compounds, and the distance, are unchecked. About a fifth of the library was added after this comparison: most of its magnets, ordered alloys and semimetals, every crystal of over 24 atoms, and those with Pr, Nd or a noble gas.", "properties": {"work of separation": {"bar": "missed, with an error in a change of 1.18 J/m², against a bar of 0.45 and 1.44 for predicting no change", "least_change_taken_as_resolved": "1.45 J/m²"}, "contact potential": {"bar": "missed, with an error in a change of 0.41 eV, against a bar of 0.30 and 0.82 for predicting no change", "least_change_taken_as_resolved": "0.45 eV"}}}, "warnings": ["Nothing tests how far the two crystals would react in time, or whether this interface could be grown. Other faces, endings or oxygen contents can give very different values."], "caution": "Some of these results are doubtful; see the notes after them.", "substrate": {"formula": "TaSb2", "space_group": "C2/m", "lattice_lengths_A": [10.245, 3.672, 8.328], "face": "(001)", "cells_in_the_ending": 1, "outer_planes_before_relaxing": "Ta, Sb at 0.6 Å, Sb at 2.2 Å, Ta at 2.7 Å", "on_the_relaxed_bare_face": "each element's outermost atom lies at a depth of 0.0 Å for Sb and 0.1 Å for Ta", "bare_work_function_eV": 3.75}, "film": {"formula": "Mo2N", "space_group": "I4_1/amd", "lattice_lengths_A": [4.255, 4.255, 7.913], "face": "(101)", "cells_in_the_ending": 1, "outer_planes_before_relaxing": "Mo, Mo at 0.8 Å, MoN at 1.8 Å, MoN at 2.8 Å", "on_the_relaxed_bare_face": "each element's outermost atom lies at a depth of 0.0 Å for Mo and 1.0 Å for N", "note": "The lattice lengths are the unstrained crystal's, and the bare levels the strained film's.", "bare_work_function_eV": 3.73}, "fit": "5 cells of Mo₂N(101) on 5 of TaSb₂(001), with [1-3-1] along [1-30], in 94.0 Å² and 180 atoms; the film is strained by +2.1% and −3.7% in the plane and +1.1% along its normal", "values": {"work_of_separation_J_per_m2": 3.9, "shortest_distance_across_A": 2.47, "contact_potential_eV": -0.02}, "standard_errors": {}, "definitions": {"work_of_separation_J_per_m2": "The energy to part the interface into two relaxed slabs, with the film still strained.", "shortest_distance_across_A": "The shortest distance between an atom of the substrate and one of the film.", "contact_potential_eV": "The film's work function less the substrate's, on the bare faces that join."}, "search": ["the learned potential PET-MAD, with D3's dispersion, relaxed 126 placings of 9 pairs of endings, and has a work of separation of 4.10 J/m² for this one", "TaSb₂ ends, before relaxing and in one cell of its face, in Ta, Sb at 0.6 Å, Sb at 2.2 Å, Ta at 2.7 Å", "Mo₂N ends, before relaxing and in one cell of its face, in Mo, Mo at 0.8 Å, MoN at 1.8 Å, MoN at 2.8 Å"], "other_endings": ["in the same DFT with Mo₂N ending in MoN, Mo at 1.0 Å, Mo at 1.8 Å, MoN at 2.8 Å, which ranks 0.44 J/m² behind: contact potential +0.17 eV and work of separation 3.27 J/m², with a bare work function of 3.92 eV for Mo₂N and N–Ta nearest across (its joined cell's furthest atom, of Ta, moved 2.16 Å; less sure, for a rearranged joined cell)", "in the same DFT with TaSb₂ ending in Sb, Ta at 2.0 Å, Sb at 2.5 Å, which ranks 0.59 J/m² behind: contact potential −0.95 eV and work of separation 3.19 J/m², with a bare work function of 4.68 eV for TaSb₂ and Mo–Ta nearest across (its joined cell's furthest atom, of Mo, moved 2.80 Å; less sure, for a rearranged joined cell, a rearranged bare slab and the start of a reaction or of mixing)"], "bonding": "shortest distance across 2.47 Å (Mo–Ta, the film's atom first); contacts within 1.17 times their covalent radii and 0.7 Å of both atoms' shortest: Mo–Ta 18.1 per nm² at 2.47–3.31 Å, Mo–Sb 11.7 per nm² at 2.69–3.21 Å", "structure": {"cell_A": [[5.508, 5.122, 0.0], [-7.344, 10.245, 0.0], [0.0, 0.0, 43.2]], "symbols": "Sb Sb Ta Sb Sb Ta Sb Sb Ta Sb Sb Ta Sb Sb Ta Sb Sb Ta Sb Sb Ta Sb Sb Ta Sb Sb Ta Sb Sb Ta Sb Sb Ta Sb Sb Ta Sb Sb Ta Sb Sb Ta Sb Sb Ta Sb Sb Ta Sb Sb Ta Sb Sb Ta Sb Sb Ta Sb Sb Ta Mo N N Mo Mo Mo Mo N N Mo Mo Mo Mo N N Mo Mo Mo Mo N N Mo Mo Mo Mo N N Mo Mo Mo Mo N N Mo Mo Mo Mo N N Mo Mo Mo Mo N N Mo Mo Mo Mo N N Mo Mo Mo Mo N N Mo Mo Mo Mo N N Mo Mo Mo Mo N N Mo Mo Mo Mo N N Mo Mo Mo Mo N N Mo Mo Mo Mo N N Mo Mo Mo Mo N N Mo Mo Mo Mo N N Mo Mo Mo Mo N N Mo Mo Mo Mo N N Mo Mo Mo Mo N N Mo Mo Mo", "substrate_atoms": 60, "positions_from_the_learned_potential_A": [[-1.83, 10.71, 7.53], [-5.51, 7.75, 8.19], [-1.83, 11.9, 10.21], [-1.83, 14.82, 10.72], [-0.0, 12.59, 12.36], [-1.84, 10.4, 12.92], [-1.84, 14.63, 14.9], [-1.84, 11.88, 15.4], [-0.01, 10.98, 17.43], [-5.52, 8.77, 17.84], [-1.99, 11.43, 19.82], [-1.75, 14.88, 19.85], [0.0, 5.59, 7.53], [1.84, 7.75, 8.19], [0.0, 6.78, 10.21], [0.0, 9.69, 10.72], [1.84, 7.47, 12.36], [0.0, 5.27, 12.92], [-0.0, 9.51, 14.9], [-0.0, 6.76, 15.4], [1.86, 5.82, 17.39], [1.82, 8.77, 17.79], [-0.08, 6.49, 19.62], [0.18, 9.36, 20.1], [-3.67, 5.59, 7.53], [-1.84, 7.75, 8.19], [-3.67, 6.78, 10.21], [-3.67, 9.69, 10.72], [-1.84, 7.47, 12.36], [-3.67, 5.27, 12.92], [-3.67, 9.51, 14.9], [-3.67, 6.76, 15.4], [-1.87, 5.88, 17.4], [-1.86, 8.77, 18.05], [-3.78, 6.68, 19.67], [-4.53, 9.51, 20.55], [-5.51, 10.71, 7.53], [-3.67, 12.88, 8.19], [-5.51, 11.9, 10.21], [1.84, 4.57, 10.72], [-3.67, 12.59, 12.36], [-5.51, 10.4, 12.92], [1.84, 4.38, 14.9], [-5.51, 11.88, 15.4], [-3.65, 10.94, 17.4], [3.73, 3.68, 17.85], [-5.46, 11.89, 19.29], [2.61, 4.08, 20.56], [3.67, 5.59, 7.53], [-0.0, 2.63, 8.19], [3.67, 6.78, 10.21], [-1.83, 4.57, 10.72], [-0.0, 2.35, 12.36], [3.67, 5.27, 12.92], [-1.84, 4.38, 14.9], [3.67, 6.76, 15.4], [-0.01, 0.82, 17.3], [0.02, 3.72, 17.73], [3.7, 6.64, 19.62], [-1.83, 4.23, 19.95], [-1.36, 11.24, 35.45], [-1.0, 13.28, 35.67], [0.45, 10.86, 34.75], [-4.78, 7.79, 34.62], [-1.86, 13.49, 33.76], [-0.68, 11.13, 32.91], [-3.25, 11.73, 31.89], [-2.95, 13.8, 31.88], [-1.46, 11.22, 30.91], [-1.17, 13.27, 30.98], [0.32, 10.8, 29.93], [-2.65, 11.57, 29.14], [-0.42, 13.19, 28.09], [-0.87, 11.15, 28.16], [-3.43, 11.67, 27.13], [-3.15, 13.73, 27.19], [-1.65, 11.23, 26.13], [-5.34, 7.92, 25.37], [-2.5, 13.6, 24.49], [-2.68, 11.51, 24.26], [-0.69, 13.1, 23.46], [-0.86, 10.99, 23.25], [-3.69, 11.59, 22.4], [-1.85, 13.33, 21.78], [-2.09, 7.14, 35.45], [-1.74, 9.18, 35.67], [-0.28, 6.76, 34.75], [-0.0, 8.82, 34.62], [-2.59, 9.39, 33.76], [-1.41, 7.03, 32.91], [-3.98, 7.63, 31.89], [-3.69, 9.7, 31.88], [-2.2, 7.12, 30.91], [-1.9, 9.17, 30.98], [-0.41, 6.7, 29.93], [-3.38, 7.47, 29.14], [-1.15, 9.09, 28.09], [-1.61, 7.06, 28.16], [-4.16, 7.57, 27.13], [-3.88, 9.63, 27.19], [-2.38, 7.12, 26.18], [-0.59, 8.91, 25.4], [-3.28, 9.49, 24.41], [-3.56, 7.44, 24.4], [-1.49, 9.02, 23.49], [-1.73, 6.94, 23.54], [-4.38, 7.53, 22.43], [-2.11, 9.18, 21.57], [1.95, 4.06, 35.45], [2.3, 6.11, 35.67], [3.76, 3.69, 34.75], [4.04, 5.75, 34.62], [1.45, 6.32, 33.76], [2.63, 3.96, 32.91], [0.05, 4.56, 31.89], [0.35, 6.63, 31.88], [1.84, 4.04, 30.91], [2.14, 6.1, 30.98], [3.63, 3.63, 29.93], [0.66, 4.4, 29.14], [2.89, 6.02, 28.09], [2.43, 3.98, 28.16], [-0.12, 4.5, 27.13], [0.16, 6.56, 27.19], [1.67, 4.04, 26.14], [3.6, 5.82, 25.35], [1.0, 6.39, 24.44], [0.59, 4.36, 24.26], [2.74, 6.02, 23.39], [2.41, 3.92, 23.26], [-0.19, 4.73, 22.09], [1.77, 6.43, 21.64], [2.68, 8.16, 35.45], [-2.47, 5.09, 35.67], [-1.02, 2.67, 34.75], [-0.74, 4.72, 34.62], [-3.33, 5.29, 33.76], [3.36, 8.06, 32.91], [0.79, 8.66, 31.89], [1.09, 10.73, 31.88], [2.57, 8.14, 30.91], [-2.64, 5.08, 30.98], [-1.15, 2.6, 29.93], [1.39, 8.5, 29.14], [-1.89, 4.99, 28.09], [3.17, 8.08, 28.16], [0.61, 8.59, 27.13], [0.89, 10.66, 27.19], [2.42, 8.14, 26.2], [-1.17, 4.78, 25.34], [-3.77, 5.36, 24.45], [1.24, 8.48, 24.53], [-1.89, 4.9, 23.35], [3.1, 8.05, 23.6], [0.39, 8.52, 22.63], [-3.25, 5.1, 21.84], [-6.13, 10.21, 35.45], [1.57, 2.01, 35.67], [-4.32, 9.84, 34.75], [-4.04, 11.89, 34.62], [0.71, 2.22, 33.76], [-5.45, 10.11, 32.91], [4.83, 5.58, 31.89], [-0.38, 2.53, 31.88], [-6.24, 10.19, 30.91], [1.4, 2.0, 30.98], [-4.45, 9.77, 29.93], [-0.08, 0.3, 29.14], [-5.19, 12.17, 28.09], [-5.65, 10.13, 28.16], [4.65, 5.52, 27.13], [-0.57, 2.46, 27.19], [-6.4, 10.22, 26.13], [-4.5, 11.94, 25.27], [0.14, 2.34, 24.49], [-0.14, 0.25, 24.28], [1.82, 1.89, 23.31], [-5.66, 10.01, 23.24], [4.47, 5.51, 22.38], [0.71, 2.23, 21.62]], "relaxed_positions_A": [[-1.83, 10.71, 7.53], [-5.51, 7.75, 8.19], [-1.83, 11.9, 10.21], [-1.83, 14.82, 10.72], [0.0, 12.59, 12.36], [-1.84, 10.4, 12.92], [-1.84, 14.63, 14.9], [-1.84, 11.88, 15.4], [-0.02, 10.99, 17.45], [-5.49, 8.81, 17.86], [-1.99, 11.41, 19.78], [-1.72, 14.91, 19.9], [0.0, 5.59, 7.53], [1.84, 7.75, 8.19], [0.0, 6.78, 10.21], [0.0, 9.69, 10.72], [1.84, 7.47, 12.36], [0.0, 5.27, 12.92], [0.0, 9.51, 14.9], [0.0, 6.76, 15.4], [1.85, 5.82, 17.37], [1.83, 8.81, 17.76], [-0.01, 6.43, 19.59], [0.19, 9.36, 20.04], [-3.67, 5.59, 7.53], [-1.84, 7.75, 8.19], [-3.67, 6.78, 10.21], [-3.67, 9.69, 10.72], [-1.84, 7.47, 12.36], [-3.67, 5.27, 12.92], [-3.67, 9.51, 14.9], [-3.67, 6.76, 15.4], [-1.85, 5.88, 17.4], [-1.87, 8.79, 18.06], [-3.75, 6.71, 19.66], [-4.52, 9.52, 20.58], [-5.51, 10.71, 7.53], [-3.67, 12.88, 8.19], [-5.51, 11.9, 10.21], [1.84, 4.57, 10.72], [-3.67, 12.59, 12.36], [-5.51, 10.4, 12.92], [1.84, 4.38, 14.9], [-5.51, 11.88, 15.4], [-3.64, 10.95, 17.39], [3.75, 3.71, 17.85], [-5.44, 11.9, 19.31], [2.8, 4.01, 20.62], [3.67, 5.59, 7.53], [0.0, 2.63, 8.19], [3.67, 6.78, 10.21], [-1.83, 4.57, 10.72], [0.0, 2.35, 12.36], [3.67, 5.27, 12.92], [-1.84, 4.38, 14.9], [3.67, 6.76, 15.4], [-0.03, 0.83, 17.32], [0.01, 3.74, 17.73], [3.7, 6.63, 19.64], [-1.84, 4.24, 19.93], [-1.33, 11.19, 35.43], [-0.98, 13.24, 35.65], [0.48, 10.82, 34.73], [-4.75, 7.75, 34.6], [-1.83, 13.45, 33.74], [-0.65, 11.09, 32.89], [-3.22, 11.69, 31.87], [-2.93, 13.75, 31.87], [-1.44, 11.17, 30.89], [-1.14, 13.23, 30.96], [0.35, 10.75, 29.92], [-2.62, 11.53, 29.12], [-0.39, 13.15, 28.08], [-0.85, 11.11, 28.14], [-3.4, 11.62, 27.11], [-3.12, 13.69, 27.18], [-1.62, 11.16, 26.11], [-5.32, 7.84, 25.36], [-2.52, 13.55, 24.45], [-2.67, 11.45, 24.26], [-0.69, 13.06, 23.45], [-0.86, 10.96, 23.23], [-3.7, 11.61, 22.42], [-1.82, 13.27, 21.74], [-2.07, 7.09, 35.43], [-1.71, 9.14, 35.65], [-0.26, 6.72, 34.73], [0.02, 8.77, 34.6], [-2.57, 9.35, 33.74], [-1.39, 6.99, 32.89], [-3.96, 7.59, 31.87], [-3.66, 9.66, 31.87], [-2.17, 7.07, 30.89], [-1.88, 9.13, 30.96], [-0.39, 6.65, 29.92], [-3.36, 7.43, 29.12], [-1.13, 9.05, 28.08], [-1.58, 7.01, 28.14], [-4.14, 7.52, 27.11], [-3.85, 9.59, 27.18], [-2.34, 7.08, 26.15], [-0.47, 8.83, 25.31], [-3.31, 9.47, 24.39], [-3.55, 7.42, 24.39], [-1.51, 9.01, 23.45], [-1.72, 6.91, 23.52], [-4.38, 7.52, 22.42], [-2.09, 9.11, 21.48], [1.97, 4.02, 35.43], [2.33, 6.07, 35.65], [3.78, 3.65, 34.73], [4.06, 5.7, 34.6], [1.47, 6.27, 33.74], [2.65, 3.92, 32.89], [0.08, 4.51, 31.87], [0.38, 6.58, 31.87], [1.87, 4.0, 30.89], [2.16, 6.06, 30.96], [3.65, 3.58, 29.92], [0.68, 4.36, 29.12], [2.91, 5.97, 28.08], [2.46, 3.94, 28.14], [-0.1, 4.45, 27.11], [0.18, 6.52, 27.18], [1.72, 4.0, 26.13], [3.57, 5.78, 25.34], [0.84, 6.35, 24.52], [0.6, 4.31, 24.32], [2.6, 5.94, 23.47], [2.39, 3.85, 23.25], [-0.29, 4.64, 22.1], [1.81, 6.35, 21.63], [2.71, 8.12, 35.43], [-2.45, 5.04, 35.65], [-0.99, 2.62, 34.73], [-0.71, 4.68, 34.6], [-3.3, 5.25, 33.74], [3.39, 8.01, 32.89], [0.81, 8.61, 31.87], [1.11, 10.68, 31.87], [2.6, 8.1, 30.89], [-2.61, 5.03, 30.96], [-1.12, 2.56, 29.92], [1.42, 8.45, 29.12], [-1.86, 4.95, 28.08], [3.19, 8.03, 28.14], [0.64, 8.55, 27.11], [0.92, 10.61, 27.18], [2.45, 8.07, 26.15], [-1.19, 4.73, 25.34], [-3.84, 5.35, 24.42], [1.41, 8.36, 24.4], [-1.97, 4.86, 23.36], [3.25, 7.95, 23.39], [0.37, 8.5, 22.62], [-3.29, 5.1, 21.8], [-6.1, 10.17, 35.43], [1.59, 1.97, 35.65], [-4.3, 9.79, 34.73], [-4.02, 11.85, 34.6], [0.74, 2.18, 33.74], [-5.43, 10.06, 32.89], [4.85, 5.54, 31.87], [-0.36, 2.48, 31.87], [-6.21, 10.15, 30.89], [1.43, 1.96, 30.96], [-4.43, 9.73, 29.92], [-0.05, 0.26, 29.12], [-5.17, 12.12, 28.08], [-5.62, 10.08, 28.14], [4.68, 5.48, 27.11], [-0.55, 2.42, 27.18], [-6.38, 10.14, 26.12], [-4.48, 11.9, 25.29], [0.11, 2.31, 24.45], [-0.15, 0.21, 24.33], [1.8, 1.85, 23.3], [-5.69, 9.98, 23.27], [4.41, 5.54, 22.45], [0.64, 2.19, 21.62]], "largest_force_eV_per_A": 0.07}, "notes_on_the_results": {"warnings": ["TaSb₂ has few states at its Fermi level, which its faces, strain or doping can therefore move, and it's calculated without spin–orbit coupling."]}, "run_times": ["structure search with the learned potential PET-MAD and D3 (180 atoms): 692 s on 16 vCPUs (AMD EPYC).", "r²SCAN+rVV10 relaxation of a slab in our DFT code, 8 runs (60 to 180 atoms): 127 to 2,134 s each on 16 vCPUs (Intel Xeon).", "r²SCAN+rVV10 single point of a slab in our DFT code, 3 runs (180 atoms): 302 to 648 s each on 60 vCPUs (AMD EPYC, Intel Xeon).", "r²SCAN+rVV10 single point of a slab in our DFT code, 4 runs (60 to 120 atoms): 120 to 391 s each on 16 vCPUs (Intel Xeon)."]}